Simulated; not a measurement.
{"material": "amorphous In₄₅Zn₃₆Sn₁₉ oxide", "nominal_atomic_percent": {"In": 18.63, "O": 58.59, "Sn": 7.87, "Zn": 14.91}, "how_its_cells_were_made": "The learned potential PET-MAD-S 1.6 cooled 6 melts of about 101 atoms (starting temperature 2900 to 3700 K) at 64 to 81 K/ps, with its pressure corrected to DFT's, to 45% of their starting temperature, and then to 300 K in a few ps. VASP, in r²SCAN+rVV10 without spin, then relaxed each glass's atoms and volume at 0 K. Springs kept the hot anions from pairing. So fast a quench leaves more disorder than a real glass has, and the composition may really crystallise or unmix.", "cell": "Number 2 of 6. One cell's values scatter about the glass's.", "atoms_in_the_cell": {"In": 20, "O": 61, "Sn": 8, "Zn": 15}, "structure": {"method": "A learned potential's quench, last relaxed in r²SCAN+rVV10 by our DFT code.", "cubic_cell_side_angstrom": 10.936, "positions_angstrom": {"In": [[0.24, 3.45, 7.87], [8.42, 10.76, 4.13], [3.08, 3.57, 9.64], [6.14, 2.61, 3.63], [6.93, 5.18, 5.2], [2.8, 1.2, 7.52], [8.47, 2.12, 6.29], [9.14, 7.68, 3.74], [2.35, 9.12, 8.86], [5.86, 7.9, 1.74], [10.0, 0.02, 8.48], [4.26, 6.0, 4.11], [3.15, 0.79, 3.81], [1.94, 3.77, 2.2], [5.78, 10.85, 9.31], [4.98, 2.03, 0.81], [7.89, 7.79, 10.07], [1.12, 1.28, 0.09], [0.57, 2.41, 4.8], [0.11, 8.64, 0.21]], "O": [[9.48, 10.75, 6.45], [8.64, 6.37, 5.35], [1.34, 7.75, 1.8], [1.54, 7.42, 9.96], [10.06, 9.81, 1.56], [1.05, 5.26, 0.72], [3.0, 5.57, 2.52], [9.58, 1.62, 4.38], [7.73, 7.02, 8.04], [0.31, 1.64, 2.04], [8.76, 3.58, 1.02], [5.11, 4.09, 4.74], [10.51, 3.75, 9.9], [1.66, 2.03, 9.15], [3.52, 7.88, 7.62], [6.17, 8.79, 9.21], [6.0, 3.62, 1.74], [0.11, 8.02, 6.74], [10.09, 5.53, 8.01], [9.05, 6.26, 2.24], [0.12, 6.6, 4.13], [3.84, 0.39, 5.73], [4.04, 8.13, 0.67], [2.8, 5.64, 5.72], [2.1, 8.8, 5.13], [4.74, 0.11, 0.13], [2.38, 10.39, 2.41], [3.99, 3.04, 7.51], [1.13, 0.37, 4.64], [5.66, 9.3, 6.39], [9.99, 1.05, 10.55], [9.41, 2.04, 8.17], [6.32, 6.21, 3.1], [7.97, 3.85, 3.61], [4.42, 8.11, 3.45], [5.06, 3.01, 9.92], [7.29, 3.84, 6.76], [7.45, 8.96, 3.69], [6.52, 1.15, 7.78], [6.74, 6.3, 0.34], [3.82, 10.54, 8.37], [7.39, 1.07, 10.48], [1.61, 2.61, 6.54], [3.75, 5.28, 10.68], [10.12, 3.59, 6.01], [7.0, 1.18, 5.0], [7.33, 9.07, 0.79], [4.89, 1.23, 2.79], [7.43, 4.04, 9.49], [1.06, 10.48, 7.68], [1.59, 10.15, 10.6], [10.91, 3.94, 3.23], [9.27, 9.54, 9.81], [5.15, 5.77, 8.32], [5.65, 6.76, 5.74], [9.82, 6.99, 10.58], [8.23, 0.92, 2.25], [1.75, 4.93, 8.6], [2.76, 2.54, 0.74], [2.54, 2.82, 3.99], [10.17, 9.47, 4.14]], "Sn": [[2.72, 6.61, 0.73], [0.34, 9.82, 5.82], [0.18, 5.7, 9.78], [5.69, 7.6, 7.66], [9.46, 2.57, 2.59], [8.53, 10.69, 0.58], [8.74, 2.67, 10.09], [7.47, 5.04, 1.83]], "Zn": [[5.72, 0.36, 6.25], [10.09, 5.07, 4.83], [2.48, 8.58, 3.21], [3.65, 9.36, 6.2], [3.27, 5.88, 7.68], [5.89, 3.03, 8.07], [0.06, 6.06, 2.23], [1.38, 6.95, 5.58], [3.34, 3.66, 5.77], [9.42, 7.16, 7.04], [5.65, 5.05, 10.12], [5.96, 8.42, 4.7], [0.4, 10.67, 2.79], [8.17, 5.05, 8.08], [3.35, 9.97, 0.77]]}}, "density": {"method": "The volume that VASP's r²SCAN+rVV10 gave after the learned potential's quench.", "known_error": "It was 4% from the measured density (root mean square) in 45 oxide glasses and dense films.", "g_per_cm3": 6.6}, "thermal_conductivity": {"method": "Calculated by the harmonic theory of Allen and Feldman, in r²SCAN+rVV10 without spin, by our plane-wave PAW DFT code. That relaxed the cell's atoms again at its volume, to 0.003 eV/Å, and found its force constants by perturbation theory, at 500 eV and Γ. They were interpolated to 4×4×4 wavevectors, with the long-ranged forces of the Born charges. A mode's diffusivity sums its couplings to the others by the heat flux, and we gave that sum's delta function a Gaussian's standard deviation of 0.97 meV, which is four spacings of the lower half of the modes. The modes have Bose–Einstein statistics, and the structure is frozen at every temperature. Anharmonicity, the long free paths of sound waves, any electrons' heat and a film's interfaces are left out.", "known_error": "It usually reads low, and it failed its check on films. For about 55 bulk oxide glasses at room temperature, it gave a median 0.8 of the measured value, and 0.65 to 1.1 for eight in ten. About a quarter of those were measured as diffusivities, which we multiplied by our own heat capacities. For 19 oxide and nitride films the median was 0.8 too, but that range was 0.5 to 1.6, and it predicted the changes between one laboratory's films no better than assuming none. In–Zn and In–Ga–Zn oxides read 0.45 to 0.75, and no oxide of Hf or Zr could be checked. Other temperatures are nearly unchecked, and the cold values can be much lower still, as Si₃N₄'s was at 100 K.", "at_300_k_w_per_m_k": 0.83, "along_x_y_and_z_at_300_k_w_per_m_k": [0.797, 0.833, 0.86], "by_temperature_w_per_m_k": {"100 K": 0.461, "150 K": 0.609, "200 K": 0.711, "250 K": 0.782, "300 K": 0.83, "400 K": 0.888, "500 K": 0.919, "600 K": 0.938}}, "dielectric_response": {"method": "Perturbation theory in r²SCAN+rVV10 by our DFT code, on a shifted 2×2×2 mesh, with the ions' part from the harmonic modes at Γ. One soft mode can dominate that part in a cell.", "known_error": "These weren't themselves checked against measurements. In 356 oxide cells both constants were a median 2% above those of a method in VASP, whose static constant erred by about 25% against measured oxides. That one was 1.6 to 1.8 times too high for five of nine films with much La or Zr, and only 0.4 to 0.6 of the four highest measured constants, those of Nb₂O₅, SrTa₂O₆, LaLuO₃ and a bismuth borate.", "electronic_dielectric_constant": 4.43, "static_dielectric_constant": 13.6, "mean_born_charges_e": {"In": 3.27, "O": -2.13, "Sn": 4.03, "Zn": 2.17}}, "run_times": ["r²SCAN+rVV10 relaxation, perturbation theory with a field and Allen–Feldman sums in our DFT code (104 atoms): 707 s on 16 vCPUs (AMD EPYC)."]}